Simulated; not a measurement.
{"formula": "Cs2WOF5", "space_group": "I4mm", "property": "effective masses", "method": {"name": "r²SCAN+U without spin–orbit coupling or phonons, as the bare bands' conductivity masses, averaged over each edge's carriers at 300 K", "program": "The DFT code and BoltzTraP2 26.3.1"}, "notes": ["A carrier's mass is the harmonic mean over directions.", "The distance to the next band is the least at one k-point, among the states within 0.1 eV of the edge.", "A density-of-states mass is that of one band with both spins which would hold as many carriers.", "Spin–orbit coupling on its heavy atoms can change the masses markedly.", "The moments are held in their order, which a real crystal may have lost at 300 K. Another order, even of nearly the same energy, can halve or double a heavy mass.", "Values are capped at 50 mₑ. A heavier mass is only rough, and the interpolation's noise can make it far too light.", "These masses can depend strongly on the U, and with the same U two codes differed by a quarter in one of our tests. Real carriers in such a crystal may hop as small polarons, which are left out.", "Coordinates of k are in the reciprocal axes of the conventional cell.", "The remaining notes are on the crystal's structure and ground state.", "The gap in r²SCAN+U may be too narrow, but a U on Mo or W can also open a gap in a crystal that is really a metal.", "The magnetic orders were compared without spin–orbit coupling, which is strong on W, and can change which is lowest.", "r²SCAN+U can choose the wrong magnetic order, or give one to a crystal that really has none.", "A U can give moments to a compound with one d electron that really has none, as it does the metal SrVO₃, and VO₂, whose ions really pair."], "caution": "Some of these results are doubtful; see the notes after them.", "values": {"electron_mass_mₑ": 9.3, "electron_masses_by_direction_mₑ": {"in the ab plane": 9.0, "along c": 9.8}, "electron_density_of_states_mass_mₑ": 6.5, "effective_density_of_conduction_states_at_300_K_per_cm3": 4.1e+20, "conduction_bottom_at": "zone-boundary point k = (0.5, 0.5, 0)", "distance_to_the_next_conduction_band_of_its_spin_eV": 0.0, "distance_to_the_conduction_bottom_of_the_other_spin_eV": 0.52, "hole_mass_mₑ": 38, "hole_masses_by_direction_mₑ": {"in the ab plane": 26, "along c": "over 50"}, "hole_density_of_states_mass_mₑ": 16, "effective_density_of_valence_states_at_300_K_per_cm3": 1.5e+21, "valence_top_at": "zone-boundary point k = (0.5, 0.5, 0.5)", "distance_to_the_next_valence_band_of_its_spin_eV": 2.9, "distance_to_the_valence_top_of_the_other_spin_eV": "over 3"}, "structure": {"cell": {"a": 6.471, "c": 9.209}, "sites": [["Cs", "4b", 0, 0.5, 0], ["W", "2a", 0, 0, 0.2387], ["O", "2a", 0, 0, 0.0508], ["F", "2a", 0, 0, 0.4577], ["F", "8c", 0.2142, 0.2142, 0.2626]], "relaxed_in": "r²SCAN+U (U = 3 eV on W)", "starting_structure": "a guess, made by putting other elements into another crystal's structure, and relaxing or resizing it with learned potentials"}, "ground_state": {"method": "r²SCAN+U", "program": "dft", "energy_above_hull_meV_per_atom": 0, "magnetic_order": "ferromagnetic", "kind_of_order_is_decided_in_this_method": false}, "notes_on_the_results": {"notes": ["The valence band comes within 0.02 eV of its top at the zone-boundary point k = (0.5, 0.5, 0) too.", "Holes, whose edge lies at the zone-boundary point k = (0.5, 0.5, 0.5): 26.3 mₑ in the ab plane and 300 along c, with a harmonic mean of 37.8. Their band comes within 0.02 eV of that edge at the zone-boundary point k = (0.5, 0.5, 0), where the gap counts as direct. Their density-of-states mass, that of one band with both spins which would hold as many carriers as all their valleys do, is 15.5 mₑ. At the edge's own wavevector, the next band of its spin lies 3.11 eV lower. Among the states within 0.1 eV of the edge, that vertical distance falls to about 2.90 eV. The other spin's edge lies about 3.05 eV lower.", "The remaining notes are on the crystal's structure and ground state.", "The magnetic order is undecided, since the lowest states are too close to rank with confidence.", "The gap depends on the order: in r²SCAN+U and on the same k-points, another state, with opposed spins and no net moment, has a gap that is 0.08 eV wider."], "on_the_method": {"known_error": "We have no test on magnets or on bands as narrow as its electrons' and holes', whose masses depend strongly on the functional and the U, and whose real carriers often hop as small polarons."}}, "run_times": {"this_property": ["r²SCAN+U single point with band energies, 4 runs (9 atoms, 6×6×6 k-mesh, spin-polarised): from 11 s (bands at 58 k-points) to 42 s (bands at 320 k-points) on 16 vCPUs, summing to 92 s.", "r²SCAN+U single point with band energies, 2 runs (9 atoms, 6×6×6 k-mesh, spin-polarised): 21 s (bands at 1 k-point) and 25 s (bands at 7 k-points) on 4 vCPUs (AMD EPYC).", "BoltzTraP2, band interpolation and Boltzmann transport (9 atoms, 3 bands, 81 irreducible k-points): 5 s on 4 vCPUs (AMD EPYC).", "Together these used 28 vCPU-minutes."]}}